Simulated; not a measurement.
{"formula": "Y3Ga3Al2O12", "space_group": "Ia-3d", "property": "relaxed structure and formation energy", "method": {"name": "r²SCAN", "program": "dft", "known_error": "On oxides and halides in our tests, it missed measured formation enthalpies by 0.07 eV per atom and volumes by 1% on average. Its competing phases and elements may have used any of our builds. Put on one zero, their energies agreed within 0.13 meV per atom in nine of ten, but about one magnetic run in fifty ended in another state."}, "notes": ["A learned potential took the relaxation's first steps, and DFT finished it. No distortion of lower symmetry was looked for, except any that an order of spins or orbitals brings, so the crystal may be unstable against one.", "The hull is built from a list of measured and predicted phases of these elements, in the same method. Most of those were relaxed by a learned potential and then loosely by DFT, which in a few left the potential's cell as it was.", "In our tests the cohesive energies of 22 transition metals missed by 0.4 eV per atom on average, and a compound carries its elements' errors in proportion.", "Our list of phases has no other structure of this formula, so none was compared.", "The gap in r²SCAN is typically 20 to 30% too narrow, by our tests."], "values": {"formation_energy_eV_per_atom": -3.13, "energy_above_hull_meV_per_atom": 0, "cohesive_energy_eV_per_atom": 6.24, "band_gap_eV": 4.64, "gap_is_direct": true, "least_direct_gap_eV": 4.64, "density_g_per_cm3": 5.34, "volume_Å3_per_atom": 11.23, "magnetic_order": "none", "dimensions_of_bonding": 3, "is_polar": false, "nearest_neighbours_Å": {"Ga–O": 1.84, "Al–O": 1.92, "Y–O": 2.33}, "neighbours": {"Y": "8 O (4 at 2.33 and 4 at 2.44 Å)", "Ga": "4 O at 1.84 Å [GaO₄ tetrahedron, angles 100 to 114°]", "Al": "6 O at 1.92 Å [AlO₆ octahedron, angles 85 to 95°]", "O": "1 Ga at 1.84 Å, 1 Al at 1.92 Å (Ga–O–Al 129°) and 2 Y at 2.33 and 2.44 Å"}, "shortest_distances_of_other_pairs_Å": {"Y–Ga": 3.04, "Y–Al": 3.4, "Ga–Al": 3.4, "Y–Y": 3.72, "Ga–Ga": 3.72}, "lowest_mixture_of_other_formulas": [{"formula": "Y3Ga5O12", "space_group": "Ia-3d", "share_of_atoms": 0.6, "formation_energy_eV_per_atom": -2.82, "structure_is_from": "the Materials Project"}, {"formula": "Y3Al5O12", "space_group": "Ia-3d", "share_of_atoms": 0.4, "formation_energy_eV_per_atom": -3.578, "structure_is_from": "the Materials Project"}], "energy_above_that_mixture_meV_per_atom": -7}, "structure": {"cell": {"a": 12.157}, "sites": [["Y", "24c", 0.125, 0, 0.25], ["Ga", "24d", 0.375, 0, 0.25], ["Al", "16a", 0, 0, 0], ["O", "96h", 0.0276, 0.0526, 0.6467]], "relaxed_in": "r²SCAN", "before_relaxation": {"source": "a calculated one from the Open Quantum Materials Database", "space_group": "Ia-3d", "cell": {"a": 12.163}, "sites": [["Y", "24c", 0.125, 0, 0.25], ["Ga", "24d", 0.375, 0, 0.25], ["Al", "16a", 0, 0, 0], ["O", "96h", 0.0276, 0.0535, 0.6463]]}}, "notes_on_the_results": {"notes": ["Through its 8 O, Y shares edges with 4 Y, 2 Ga and 4 Al, and corners with 4 Ga. Through its 4 O, Ga shares edges with 2 Y, and corners with 4 Y and 4 Al. Through its 6 O, Al shares edges with 6 Y, and corners with 6 Ga.", "The formation energy is relative to hcp Y (ferromagnetic in r²SCAN, unlike the real metal; the moments lower that metal by about 40 meV per Y atom), α-Ga, fcc Al and O₂ molecules.", "The relaxed crystal is itself among the listed phases, one from OQMD.", "No moments survive from a start with parallel spins.", "The band gap is direct, at Γ."]}, "run_times": {"relaxation_and_ground_state": ["The learned potential PET-MAD, first guess at the structure, which DFT may not use (80 atoms): 23 s on 4 vCPUs (AMD EPYC).", "r²SCAN single point, 2 runs (80 atoms): 10 s (3×3×3 k-mesh, spin-polarised) and 18 s (4×4×4 k-mesh) on 16 vCPUs.", "r²SCAN relaxation (80 atoms, 3×3×3 k-mesh, 5 steps): 27 s on 16 vCPUs (Intel Xeon).", "r²SCAN single point with band energies, 2 runs (80 atoms, 3×3×3 k-mesh): 7 s (bands at 2 k-points) and 26 s (bands at 8 k-points) on 16 vCPUs.", "Together these used 25 vCPU-minutes."]}}